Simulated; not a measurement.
{"formula": "V4WCr5", "space_group": "P4/mmm", "property": "relaxed structure and formation energy", "method": {"name": "r²SCAN", "program": "dft", "known_error": "On magnetic metals in our tests, it missed measured formation enthalpies by 0.08 eV per atom and volumes by 2% on average. Its competing phases and elements may have used any of our builds. Put on one zero, their energies agreed within 0.13 meV per atom in nine of ten, but about one magnetic run in fifty ended in another state."}, "notes": ["A learned potential took the relaxation's first steps, and DFT finished it. No distortion of lower symmetry was looked for, except any that an order of spins or orbitals brings, so the crystal may be unstable against one.", "The values with spin–orbit coupling rest on a further run, with no atom moved and the spins started along c. All the others leave it out.", "The hull is built from a list of measured and predicted phases of these elements, in the same method. Most of those were relaxed by a learned potential and then loosely by DFT, which in a few left the potential's cell as it was.", "In our tests the cohesive energies of 22 transition metals missed by 0.4 eV per atom on average, and a compound carries its elements' errors in proportion.", "The states at the Fermi level are averaged over about 0.1 eV.", "A label such as V1 counts that element's sites, in the structure's order.", "The formation energy is relative to bcc V, bcc W and antiferromagnetic bcc Cr.", "Our list of phases has no other structure of this formula, so none was compared.", "r²SCAN puts the magnetic metals Cr, Fe and Co too low in energy beside many of their compounds, so one that has been made can seem unstable, most of all where that element is among its competing phases. In our tests, the formation energies of CoSb, Co₂P, Zr₂Co, HfCo₂, FeGe, FeSi and Cr₃Si lay about 0.1 to 0.2 eV per atom above measured ones, but those of Pt's alloys with Cr or Fe (CrPt₃, FePt, FePt₃ and Fe₃Pt) lay about as far below.", "r²SCAN can give a metal moments that are too large, or that the real one lacks, and can choose the wrong order."], "caution": "Some of these results are doubtful; see the notes after them.", "structure": {"cell": {"a": 2.954, "c": 14.75}, "sites": [["V", "2g", 0, 0, 0.2015], ["V", "2g", 0, 0, 0.4012], ["W", "1a", 0, 0, 0], ["Cr", "1d", 0.5, 0.5, 0.5], ["Cr", "2h", 0.5, 0.5, 0.1034], ["Cr", "2h", 0.5, 0.5, 0.3008]], "relaxed_in": "r²SCAN", "before_relaxation": {"source": "a calculated one from the Alexandria database", "space_group": "P4/mmm", "cell": {"a": 2.943, "c": 14.684}, "sites": [["V", "2g", 0, 0, 0.2039], ["V", "2g", 0, 0, 0.4013], ["W", "1a", 0, 0, 0], ["Cr", "1d", 0.5, 0.5, 0.5], ["Cr", "2h", 0.5, 0.5, 0.1049], ["Cr", "2h", 0.5, 0.5, 0.3024]]}}, "values": {"formation_energy_eV_per_atom": 0.043, "energy_above_hull_meV_per_atom": 63, "cohesive_energy_eV_per_atom": 4.37, "band_gap_eV": 0.0, "states_at_fermi_level_per_eV_per_atom": 0.79, "unenhanced_sommerfeld_coefficient_mJ_per_K2_per_mol_of_atoms": 1.87, "density_g_per_cm3": 8.36, "volume_Å3_per_atom": 12.87, "magnetic_order": "antiferromagnetic", "kind_of_order_is_decided_in_this_method": false, "net_moment_μB_per_formula_unit": 0.0, "formation_energy_with_spin_orbit_eV_per_atom": 0.045, "band_gap_with_spin_orbit_eV": 0.0, "states_at_fermi_level_with_spin_orbit_per_eV_per_atom": 0.79, "dimensions_of_bonding": 3, "is_polar": false, "nearest_neighbours_Å": {"V–Cr": 2.54, "W–Cr": 2.59}, "neighbours": {"V1": "8 Cr (4 at 2.54 and 4 at 2.55 Å), 5 V at 2.95 Å and 1 W at 2.97 Å", "V2": "8 Cr (4 at 2.55 and 4 at 2.56 Å) and 6 V (1 at 2.91 and 5 at 2.95 Å)", "W": "8 Cr at 2.59 Å, 4 W at 2.95 Å and 2 V at 2.97 Å", "Cr1": "8 V at 2.55 Å and 6 Cr (2 at 2.94 and 4 at 2.95 Å)", "Cr2": "4 V at 2.54 Å, 4 W at 2.59 Å and 6 Cr (1 at 2.91, 4 at 2.95 and 1 at 3.05 Å)", "Cr3": "8 V (4 at 2.55 and 4 at 2.56 Å) and 6 Cr (1 at 2.91, 1 at 2.94 and 4 at 2.95 Å)"}, "lowest_mixture_of_other_formulas": [{"formula": "Cr", "share_of_atoms": 0.5}, {"formula": "V9W", "space_group": "P2_1/m", "share_of_atoms": 0.286, "formation_energy_eV_per_atom": -0.027, "structure_is_by_analogy": true}, {"formula": "V2W", "space_group": "P-3m1", "share_of_atoms": 0.214, "formation_energy_eV_per_atom": -0.06, "structure_is_from": "Alexandria"}], "energy_above_that_mixture_meV_per_atom": 63}, "notes_on_the_results": {"notes": ["The magnetic order is undecided, since the lowest states are too close to rank with confidence."]}, "run_times": {"relaxation_and_ground_state": ["The learned potential PET-OMat, first guess at the structure, which DFT may not use (10 atoms): 9 s on 4 vCPUs (AMD EPYC).", "r²SCAN single point, 5 runs (10 atoms, spin-polarised): from 39 s (64 k-points) to 5.8 min (288 k-points, light settings) on 4 vCPUs (AMD EPYC), summing to 19 min.", "r²SCAN single point (20 atoms, 144 k-points, spin-polarised, light settings): 81 s on 16 vCPUs (AMD EPYC).", "r²SCAN relaxation, 4 runs (spin-polarised): from 17 s (10 atoms, 676 k-points, 4 steps) to 52 s (20 atoms, 338 k-points, 4 steps) on 16 vCPUs (AMD EPYC), summing to 2.3 min.", "r²SCAN single point, 72 runs (10 atoms): from 12 s (288 k-points, light settings) to 46 s (288 k-points, spin-polarised, light settings) on 4 vCPUs (AMD EPYC), summing to 38 min.", "r²SCAN single point, 10 runs (20 atoms, spin-polarised): from 15 s (144 k-points, light settings) to 31 s (338 k-points) on 16 vCPUs (AMD EPYC), summing to 3.2 min.", "r²SCAN single point with band energies (20 atoms, 338 k-points, bands at 126 k-points, spin-polarised): 64 s on 16 vCPUs (AMD EPYC).", "r²SCAN single point with density of states (20 atoms, 98 k-points, 784-point k-mesh for the density of states, spin-polarised): 29 s on 16 vCPUs (AMD EPYC).", "r²SCAN+SOC single point with density of states (20 atoms, 98 k-points, 784-point k-mesh for the density of states): 2.2 min on 16 vCPUs (AMD EPYC).", "Together these used 6.6 vCPU-hours."]}}